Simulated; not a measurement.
{"formula": "MgZnO2", "space_group": "Pmc2_1", "property": "a dopant's or impurity's charge states, levels and formation energy", "of": {"defect": "Hf on Zn's site"}, "series": ["Guests on Zn's site in MgZnO2 (Pmc2_1)", "Hf on Zn's site in different crystals"], "results": {"r²SCAN": {"method": {"name": "r²SCAN supercell at one k-point, searched from several starting structures in PBEsol, corrected for its size, and set against HSE06's band edges, with the energies of the states that are stable or nearly so from a larger supercell of 160 atoms", "program": "VASP 6.6.1 for the supercells and the alignment of the band edges, and our DFT code for the host's permittivities, gap in HSE06 and competing phases, with our own scripts for the search, the relaxations and the size correction", "known_error": "As it's run here, against 33 measured levels of 4d and 5d metals on a site (21 in Si or Ge), this method was 0.18 eV off on average, or 14% of the gap (35% at worst), and mostly too high, where guessing mid-gap is 26% off. Any that it didn't find in the gap (5) count as at its edge. That passed our mark. The tests of the method as it's run here weren't blind: the calculation, and our rules for which values count, were refined after results on those cases had been seen, though nothing was fitted to them. Formation energies were checked only for 8 interstitial 3d metals in Si, and were 0.43 eV (16%) from measured ones on average, and mostly too low.", "formation_energies": "They are VASP's, all raised by 0.13 eV, which is our DFT code's difference from it on single points at a charge of +2, each with its own elements. That is because VASP's PAW files here are lighter."}, "values": {"host_band_gap_in_HSE06_eV": 3.87, "stable_charges": [2, 1], "further_charges_may_be_stable": true, "transition_levels": [{"charges": "+2/+1", "above_valence_band_eV": null, "below_conduction_band_eV": null}], "formation_energy_with_fermi_level_at_valence_band_top_eV": {"+2": -4.15, "+1": null}, "formation_energy_with_fermi_level_in_mid_gap_eV": -0.28, "growth_for_these_energies": {"favours_the_defect": "most", "chemical_potentials_from_elements_at_0_K_eV": {"Hf": -4.84, "Zn": 0.0}, "in_equilibrium_with": ["the phases into which the crystal would decompose, in its place", "elemental Zn", "solid ZnO from the Materials Project", "solid HfO₂ from the Materials Project"]}}, "bader_charges": {"method": "Bader's partition of r²SCAN's density in our DFT code, on VASP's structures and spins, in units of e. They are usually much smaller than formal charges.", "by_the_cell's_charge": {"+2": {"guest": 2.58, "atom_that_it_replaces": 1.27, "nearest_neighbours": [{"element": "O", "count": 4, "mean_charge": -1.46, "in_the_perfect_crystal": -1.5}]}}}, "second_code": {"method": "Our DFT code repeated the stable states in r²SCAN as single points on VASP's structures and spins, with its own PAW files and its own energies of the elements. It then searched each for a lower electronic state, with the spin free and the atoms held. The structures, the band edges, any change in a larger supercell and any hydrogen-like estimate are taken from the first calculation, so those aren't checked.", "formation_energy_from_the_elements_in_mid_gap": {"VASP_eV": -5.25, "dft_eV": -5.12, "difference_as_percent": 2.5}, "search_by_charge": {"+2": "It found no state more than 0.05 eV lower."}}}, "HSE06": {"method": {"name": "HSE06 supercell at one k-point, with the atoms relaxed from where r²SCAN left them after a search in PBEsol, and corrected for its size, with r²SCAN's changes of energy in a larger supercell of 160 atoms", "program": "Our DFT code, after the semilocal runs in VASP 6.6.1, with our own scripts for the search, the relaxations and the size correction", "known_error": "As it's run here, against 33 measured levels of 4d and 5d metals on a site (21 in Si or Ge), this method was 0.12 eV off on average, or 10% of the gap (32% at worst), and mostly too high, where guessing mid-gap is 26% off. Any that it didn't find in the gap (6) count as at its edge. That passed our mark. The tests of the method as it's run here weren't blind: the calculation, and our rules for which values count, were refined after results on those cases had been seen, though nothing was fitted to them."}, "values": {"host_band_gap_eV": 3.87, "stable_charges": null, "transition_levels": [{"charges": "+2/+1", "above_valence_band_eV": null, "below_conduction_band_eV": null}, {"charges": "+1/0", "above_valence_band_eV": null, "below_conduction_band_eV": null}]}}, "DD-RSH-CAM": {"method": {"name": "DD-RSH-CAM supercell at one k-point, with the atoms relaxed from where r²SCAN left them after a search in PBEsol, and corrected for its size, with r²SCAN's changes of energy in a larger supercell of 160 atoms", "program": "Our DFT code, after the semilocal runs in VASP 6.6.1, with our own scripts for the search, the relaxations and the size correction", "known_error": "As it's run here, against 31 measured levels of 4d and 5d metals on a site (21 in Si or Ge), this method was 0.17 eV off on average, or 13% of the gap (32% at worst), and mostly too high, where guessing mid-gap is 25% off. Any that it didn't find in the gap (6) count as at its edge. That passed our mark. It gave no value for 2 more. The tests of the method as it's run here weren't blind: the calculation, and our rules for which values count, were refined after results on those cases had been seen, though nothing was fitted to them."}, "values": {"host_band_gap_eV": 5.73, "stable_charges": null, "transition_levels": [{"charges": "+2/+1", "above_valence_band_eV": null, "below_conduction_band_eV": null}, {"charges": "+1/0", "above_valence_band_eV": null, "below_conduction_band_eV": null}]}}}, "agreement": "This defect has settled charges or levels only in r²SCAN, so no other functional confirms them.", "formation_energy_from_the_elements_in_mid_gap": {"about": "The guest comes from its element at 0 K, and any atom that it replaces returns to its own, so no compound limits their chemical potentials. The Fermi level is in the middle of HSE06's gap, and each method has its own lowest charge there. The elements have r²SCAN's structures and magnetic orders in each method, but for weak moments and moves worth under 0.05 eV, and any change that r²SCAN found in a larger supercell is added in each. Unless it's noted otherwise, the r²SCAN and rev-vdW-DF2 values are VASP's, shifted by our DFT code's difference from it on single points in r²SCAN. The HSE06 value comes from the same code and supercells as its levels, with no dispersion forces. The rev-vdW-DF2 value comes from single points in VASP on r²SCAN's structures and spins, at each charge within 0.5 eV of the lowest in r²SCAN. HSE06's and rev-vdW-DF2's formation energies haven't been checked against measurements. HSE06's value rests on elemental Hf, and a hybrid is poorly suited to a metal with partly filled d bands.", "r²SCAN": {"program": "VASP, shifted towards our DFT code", "charge": 2, "energy_eV": -5.12}, "HSE06": {"program": "our DFT code", "charge": 2, "energy_eV": -5.0, "by_charge_with_fermi_level_at_valence_band_top_eV": {"+2": -8.86}}, "rev-vdW-DF2": {"program": "VASP, shifted towards our DFT code", "charge": 2, "energy_eV": -4.85}, "agreement": {"on_the_sign": "they agree", "spread_eV": 0.27, "spread_as_percent_of_the_mean_size": 5}}, "explaining_quantities": {"about": "These are for the first supercell, and the charges that came out stable, except those whose energy is only an estimate. Each functional relaxes from the last one's structure, and stops once it's predicted to gain under 8 meV more (16 in r²SCAN, after its first step), so distances may be a few hundredths of an Å off its own minimum, or still the last one's. One k-point can split bonds that should be equal, by as much as 6% for a soft centre in a narrow gap, and so a splitting of that size doesn't show a real distortion. A guest's move off its site may be false too. Orbitals are Kohn–Sham ones at the supercell's one k-point, which misses the band edges, and count from that functional's own valence-band top with no correction for the cell's charge, so they aren't transition levels. The nearest atoms needn't all be bonded.", "host_band_edges_on_r²SCAN's_structure_with_the_mean_potentials_aligned": {"r²SCAN": {"valence_band_top_eV": 0.0, "conduction_band_bottom_eV": 2.66}, "HSE06": {"valence_band_top_eV": -0.92, "conduction_band_bottom_eV": 2.95}}, "host_static_permittivity_in_r²SCAN_principal_values": [6.5, 6.9, 7.7], "r²SCAN": {"moments_and_shares": "within VASP's atomic spheres", "nearest_atoms_of_the_replaced_atom_Å": {"O": [1.97, 1.98, 1.98, 1.99]}, "by_charge": {"+2": {"no_atom_moved_in_this_functional": true, "nearest_atoms_Å": {"O": [1.96, 1.96, 1.97, 1.98]}, "guest_off_its_site_Å": 0.1, "largest_move_of_a_host_atom_Å": 0.21, "the_cell's_moment_μB": 0, "highest_filled_orbital": {"eV": -0.16, "percent_on_the_guest": 0}, "lowest_empty_orbital": {"eV": 3.33, "percent_on_the_guest": 2}}}}, "HSE06": {"moments_and_shares": "Hirshfeld's and Voronoi's, in our DFT code", "nearest_atoms_of_the_replaced_atom_Å": {"O": [1.97, 1.98, 1.98, 1.99]}, "by_charge": {"+2": {"is_settled": false, "nearest_atoms_Å": {"O": [1.96, 1.96, 1.96, 1.99]}, "guest_off_its_site_Å": 0.11, "largest_move_of_a_host_atom_Å": 0.2, "the_cell's_moment_μB": 0, "highest_filled_orbital": {"eV": -0.16, "percent_on_the_guest": 0}, "lowest_empty_orbital": {"eV": 4.56, "percent_on_the_guest": 2}}}}, "DD-RSH-CAM": {"moments_and_shares": "Hirshfeld's and Voronoi's, in our DFT code", "nearest_atoms_of_the_replaced_atom_Å": {"O": [1.98, 1.98, 1.98, 1.99]}, "by_charge": {"+2": {"is_settled": false, "nearest_atoms_Å": {"O": [1.96, 1.96, 1.96, 1.97]}, "guest_off_its_site_Å": 0.1, "largest_move_of_a_host_atom_Å": 0.19, "the_cell's_moment_μB": 0, "highest_filled_orbital": {"eV": -0.21, "percent_on_the_guest": 0}, "lowest_empty_orbital": {"eV": 6.43, "percent_on_the_guest": 2}}}}}, "structure": {"host": {"relaxed_in": "r²SCAN", "relaxed_by": "our DFT code", "cell": {"a": 3.265, "b": 5.614, "c": 5.153}, "sites": [["Mg", "2a", 0, 0.1706, 0], ["Zn", "2b", 0.5, 0.333, 0.5002], ["O", "2a", 0, 0.1638, 0.6163], ["O", "2b", 0.5, 0.3324, 0.1146]], "starting_structure": "an ordered model of a disordered alloy, made by putting other elements into a structure from the Materials Project or the Crystallography Open Database and relaxing it with the learned potential PET-OMat"}, "defect_in_r²SCAN": {"supercell_vectors_Å": [[-6.529, 5.614, 5.153], [-6.529, 5.614, -5.153], [-6.529, -5.614, 5.153]], "the_16_nearest_atoms_from_the_guest_by_charge_Å": {"+2": [["O", -1.63, -0.97, 0.52], ["O", 1.63, -0.97, 0.52], ["O", 0.0, 1.91, 0.46], ["O", 0.0, -0.04, -1.98], ["O", 0.0, -0.02, 2.86], ["Zn", 0.0, 1.94, 2.57], ["Mg", -1.69, -0.97, 2.56], ["Mg", 1.7, -0.97, 2.56], ["Mg", -1.67, 2.87, -0.1], ["Mg", 1.68, 2.88, -0.1], ["Mg", -1.67, -2.9, -0.12], ["Mg", 1.67, -2.9, -0.12], ["Mg", -1.65, -0.94, -2.76], ["Mg", 1.65, -0.94, -2.76], ["Zn", 0.0, 1.93, -2.74], ["Zn", -3.36, 0.02, -0.12]]}}}, "notes": {"on all the methods": ["Charges from +2 to 0 were calculated, in a supercell of 64 atoms whose images lie 10.0 Å apart. There, at one mean-value k-point, away from Γ, VASP relaxed 24 defect structures with PBEsol, and then, with r²SCAN, the best at each charge that the defect held. A relaxation stops, often at its first step in the second functional, once it is predicted to gain under 4 meV more in the first or 8 meV in the second (16 after its first step), and that gain is counted. One that runs out of steps may have up to 50 meV left. The size correction (after Kumagai and Oba) uses a static permittivity of 6.5 to 7.7 by axis. Of the structures in PBEsol, 12 began from random distortions, at a charge of +2. Where PBEsol left other forms near the best there, the lowest few were relaxed in r²SCAN too. That stage found no clearly lower state that is counted.", "Only the nearest neighbours are listed, so longer bonds may be left out.", "Every value leaves out spin–orbit coupling, which in r²SCAN hardly changes the host's gap. It is strong in the 5d shell of Hf, so any level or spin that involves that shell is less sure.", "The host was relaxed with its symmetry kept. On a coarser k-mesh that both codes took, VASP's gap with the supercell's PAW files differs from our DFT code's in HSE06 by −0.040 eV (−1.0%), and in DD-RSH-CAM by −0.059 eV (−1.0%). The conduction-band bottom is set by our DFT code's gap, so depths below it from VASP's cells would change by as much against VASP's own.", "DD-RSH-CAM's share of exact exchange comes from the electronic permittivity in r²SCAN, and wasn't made self-consistent. Fitted to the screening in the random-phase approximation on r²SCAN's bands, its inverse range is 1.39 Å⁻¹.", "The search can still miss a lower structure. In 91 settled defects of a random sample, twelve further random starting structures at each charge that they held lowered the least energy at some Fermi level by over 0.1 eV in 11, in r²SCAN's first supercell. The median of those falls was 0.4 eV (17% of the gap), and the largest 1.9 eV. Counting unstable charges too, 27 of 424 states fell by over 0.1 eV. This record's values include no such further random structures.", "To scale any error here, 0.1 eV is 2.6% of this crystal's gap in HSE06. The tests and other runs of ours that the methods' notes cite mostly used earlier builds of the programs."], "on r²SCAN": ["Aligned by the mean electrostatic potential, HSE06's valence-band top lies 0.92 eV below r²SCAN's, and its conduction-band bottom 0.29 eV above r²SCAN's, whose gap is 2.66 eV with the supercell's settings. Unless it is said below, a deep level stays put while those edges move, so its depth changes by that edge's shift.", "With r²SCAN, VASP also relaxed the states that are stable or nearly so in a larger supercell, of 160 atoms whose images lie 13.1 Å apart, and corrected them likewise. That changed their energies by −0.07 eV at +2. The results include those changes, while the structures are the first cell's. Any other charge takes the change of the nearest one that was repeated. Counting from the valence-band top, the first cell alone gave (+2/+1) not settled; (+1/0) not settled.", "The level (+2/+1) isn't settled: at a charge of +1, no state was found that holds its electron, but with a calculated band mass of 0.3 free-electron masses that would be bound too tightly for a hydrogen-like model. It isn't known whether the defect can turn negative.", "At a charge of +2, it has 4 O at 1.97 Å, where Zn had 4 O at 1.98 Å.", "These energies put the crystal 51 meV per atom above its competing phases of other formulas, so it is taken as level with them, which narrows the chemical potentials' range or fixes them.", "Where Hf has a partly filled d or f shell, its levels are less sure, since r²SCAN misplaces such a shell.", "These further numbers aren't settled. With a calculated band mass of 0.3 free-electron masses, a hydrogen-like model would bind the electron at a charge of +1 by roughly 0.34 eV, though it doesn't hold for so tight an orbit.", "Whether a charge more negative than +1 is stable isn't known, since that turns on an energy that this method can't give.", "These numbers aren't settled, and are only for information. With the Fermi level at the valence-band top, the formation energy came out at −0.53 eV or less at a charge of +1 and 3.25 eV or less at 0. A bound isn't a run's energy, but that of the next charge with a weakly bound carrier added.", "O₂ is taken as no richer than at 1000 K and 1 bar, and all else is at 0 K. With the Fermi level less than 2.07 eV above the valence-band top its energy is below zero, so it would form until it had pushed the Fermi level back. No growth is in equilibrium with so unstable a crystal. ", "HSE06 often makes so wide a gap too narrow, by a few tenths of an eV or, in the widest, by over 2 eV, so levels may lie further from one edge or both than is given, and one just inside the true gap may be missed. The edges' error also passes into the formation energies of charged states, and of those with a shallow or localised carrier.", "The chemical potentials rest on energies at 0 K in r²SCAN, by our DFT code, of the elements, the host and any competing phases, each relaxed within its symmetry and searched for lower magnetic states in small cells. Those phases were picked from lists of known and predicted crystals by earlier calculations and learned potentials' estimates, so one may have been missed. Unmeasured cells that seem to be only the host with a little of the guest weren't counted."], "on HSE06": ["Our DFT code then relaxed the perfect cell and two of the defect's structures in HSE06, on the same lattice. The perfect cell's atoms moved by up to 0.01 Å, which gained 0.01 eV, and the defect's structures were given the same moves beforehand. The valence-band top and the gap of 3.87 eV are HSE06's by our DFT code for the crystal's own cell, whose atoms were relaxed likewise, but on a k-mesh and with its symmetry kept. That hardly changed the gap.", "At each structure's end our DFT code searched for a lower electronic state, with the net spin free. The atoms were held in that search, so it can miss a state that is lower only once they have moved. For the states that count it found none more than 0.03 eV lower.", "With r²SCAN, VASP also relaxed the states that are stable or nearly so in a larger supercell, of 160 atoms whose images lie 13.1 Å apart, and corrected them likewise. That changed their energies by −0.07 eV at +2. HSE06 wasn't run in that cell, and its energies at those charges are given the same changes. Any other charge takes the change of the nearest one that was repeated.", "As the Fermi level rises through the gap, the defect's charge seems to go from +2 to +1, then 0. (+2/+1) isn't settled: at a charge of +1, no state was found that holds its electron, but with a calculated band mass of 0.3 free-electron masses that would be bound too tightly for a hydrogen-like model. (+1/0) isn't settled: at a charge of +1, no state was found that holds its electron, but with a calculated band mass of 0.3 free-electron masses that would be bound too tightly for a hydrogen-like model. It isn't known whether the defect can turn negative.", "Counting from the valence-band top, the study from r²SCAN's energies, in the same gap, has (+2/+1) not settled; (+1/0) not settled. Not all of that study's levels are settled.", "At a charge of +2, it has 4 O at 1.96 to 1.99 Å, where Zn had 4 O at 1.98 Å.", "In HSE06 some of the charge is in a band at a charge of +1, so that state is left out.", "The defect's own relaxation in HSE06 gained 0.01 eV at +2.", "Where Hf has a partly filled d or f shell, its levels are less sure, since its starting structures and spins come from semilocal functionals, and a hybrid too can misplace such a shell.", "These further numbers aren't settled. A state at a charge of +1 isn't counted, since some of the charge is in a band. If it is counted, then by HSE06's own states, at +2 and +1, (+2/+1) lies 0.13 eV below the conduction-band bottom. The energy of so spread an electron depends on the cell. At its one k-point, the perfect crystal's lowest empty level lies 0.88 eV above the conduction-band bottom, and the electron gains up to 0.17 eV by exchange with itself.", "HSE06 often makes so wide a gap too narrow, by a few tenths of an eV or, in the widest, by over 2 eV, so levels may lie further from one edge or both than is given, and one just inside the true gap may be missed."], "on DD-RSH-CAM": ["Our DFT code then relaxed the perfect cell and two of the defect's structures in DD-RSH-CAM, on the same lattice. The perfect cell's atoms moved by up to 0.01 Å, which gained 0.01 eV, and the defect's structures were given the same moves beforehand. The valence-band top and the gap of 5.73 eV are DD-RSH-CAM's by our DFT code for the crystal's own cell, whose atoms were relaxed likewise, but on a k-mesh and with its symmetry kept. That widened the gap by 0.01 eV. DD-RSH-CAM's share of exact exchange falls from 100% at short range to 30% at long range, which is the inverse of the crystal's electronic permittivity, and is half way between at 0.3 Å.", "At each structure's end our DFT code searched for a lower electronic state, with the net spin free. The atoms were held in that search, so it can miss a state that is lower only once they have moved. For the states that count it found none more than 0.03 eV lower.", "With r²SCAN, VASP also relaxed the states that are stable or nearly so in a larger supercell, of 160 atoms whose images lie 13.1 Å apart, and corrected them likewise. That changed their energies by −0.07 eV at +2. DD-RSH-CAM wasn't run in that cell, and its energies at those charges are given the same changes. Any other charge takes the change of the nearest one that was repeated.", "As the Fermi level rises through the gap, the defect's charge seems to go from +2 to +1, then 0. (+2/+1) isn't settled: at a charge of +1, no state was found that holds its electron, but with a calculated band mass of 0.3 free-electron masses that would be bound too tightly for a hydrogen-like model. (+1/0) isn't settled: at a charge of +1, no state was found that holds its electron, but with a calculated band mass of 0.3 free-electron masses that would be bound too tightly for a hydrogen-like model. It isn't known whether the defect can turn negative.", "Counting from the valence-band top, the study from r²SCAN's energies, in HSE06's gap of 3.9 eV, has (+2/+1) not settled; (+1/0) not settled. Not all of that study's levels are settled.", "At a charge of +2, it has 4 O at 1.96 Å, where Zn had 4 O at 1.98 Å.", "In DD-RSH-CAM some of the charge is in a band at a charge of +1, so that state is left out.", "The defect's own relaxation in DD-RSH-CAM gained 0.02 eV at +2.", "Where Hf has a partly filled d or f shell, its levels are less sure, since its starting structures and spins come from semilocal functionals, and a hybrid too can misplace such a shell.", "These further numbers aren't settled. A state at a charge of +1 isn't counted, since some of the charge is in a band. If it is counted, then by DD-RSH-CAM's own states, at +2 and +1, (+2/+1) lies 0.56 eV below the conduction-band bottom. The energy of so spread an electron depends on the cell. At its one k-point, the perfect crystal's lowest empty level lies 0.90 eV above the conduction-band bottom, and the electron gains up to 0.57 eV by exchange with itself.", "In our tests on oxides of Zn, Cd or main-group metals, DD-RSH-CAM's gap was usually wider than the measured one, in nine of them by 0.7 eV on average. So this gap may be too wide, and levels may lie nearer one edge or both than is given."]}, "run_times": ["HSE06 single point, with a search for lower states, in our DFT code (64 atoms): 159 s on 8 vCPUs (AMD EPYC).", "HSE06 relaxation, with a search for lower states, in our DFT code (64 atoms): 133 s on 8 vCPUs (AMD EPYC).", "HSE06 band edges of the host in our DFT code (8 atoms): 12 s on 16 vCPUs (AMD EPYC).", "HSE06 relaxation of the host's own cell in our DFT code (8 atoms): 16 s on 8 vCPUs (AMD EPYC).", "HSE06 band edges of the host in our DFT code (8 atoms): 24 s on 8 vCPUs (AMD EPYC).", "HSE06 relaxation, with a search for lower states, in our DFT code, 2 runs (64 atoms): 15 to 23 s each on one H200.", "DD-RSH-CAM single point, with a search for lower states, in our DFT code (64 atoms): 240 s on 8 vCPUs (AMD EPYC).", "DD-RSH-CAM relaxation, with a search for lower states, in our DFT code (64 atoms): 191 s on 8 vCPUs (AMD EPYC).", "DD-RSH-CAM band edges of the host in our DFT code (8 atoms): 14 s on 16 vCPUs (AMD EPYC).", "DD-RSH-CAM relaxation of the host's own cell in our DFT code (8 atoms): 81 s on 8 vCPUs (Intel Xeon).", "DD-RSH-CAM band edges of the host in our DFT code (8 atoms): 54 s on 8 vCPUs (Intel Xeon).", "DD-RSH-CAM relaxation, with a search for lower states, in our DFT code, 2 runs (64 atoms): 28 to 36 s each on one H200.", "HSE06 single point of a reference in our DFT code, 2 runs (2 atoms): 28 to 61 s each on 8 vCPUs (AMD EPYC).", "r²SCAN single point, with a search for lower states, in our DFT code, 2 runs (64 atoms): 29 to 30 s each on 8 vCPUs (AMD EPYC).", "r²SCAN single point of a reference in our DFT code, 2 runs (2 atoms): 6 to 7 s each on 8 vCPUs (AMD EPYC)."]}